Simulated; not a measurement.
{"formula": "ScWF6", "space_group": "R-3", "property": "lattice thermal conductivity", "of": {"temperature_K": 300}, "method": {"name": "the phonons' Boltzmann equation with three-phonon, four-phonon and isotope scattering but none by spins, and wave-like tunnelling between branches, on forces from r²SCAN+U", "program": "The DFT code, phono3py 4.13 and FourPhonon 1.3, with our own scripts for the force constants", "known_error": "In our test of r²SCAN near 300 K on 44 crystals that are bonded in three dimensions, it lay typically 13% above single crystals' measured values and 50% above polycrystals', and one in ten was off by a factor of 2. None of those was a metal or a magnet, or held hydrogen."}, "notes": ["The crystal is taken as perfectly ordered, and any mixing of its elements on one kind of site, as in a solid solution, would usually lower the conductivity, and greatly if their masses differ widely.", "The conductivity is a mean over directions, for the perfect lattice as it is at 0 K, whether or not that survives to this temperature.", "The force constants were fitted to the forces in 84 randomly displaced supercells, with Born charges found by perturbation theory with PBEsol+U, on the crystal as relaxed in that, with a U of 6.2 eV on W.", "The forces are those of the antiferromagnetic state that was calculated, at 0 K. Heat that the spins carry is left out, and so is their scattering of phonons. That scattering would lower the lattice's part, above all where the spins are disordered. In our test at 300 K, MnF₂, MnO and MnTe, and NiO and Fe₂O₃ with a U, came out at 0.7 to 1.4 times their measured conductivities, but Cr₂O₃ at 3.4 times.", "The strongest bonds set the cubic forces' share, which says little of a loosely held atom.", "The carriers' medians are weighted by the heat that each mode carries, and that of the free path needn't be the product of the other two. These medians follow whichever modes still carry the heat, so more scattering can raise them.", "Branches are counted from the lowest at each wavevector.", "The phonons' mesh has 1,089 wavevectors, and a listed mode's share of the heat is that of all its equivalent wavevectors together. The modes nearest Γ also stand for the longer waves that the mesh misses, so their shares, and those of the lowest frequencies, depend on the mesh. The four-phonon rates are sampled at random, so the lifetime and share of a mode that is scattered mostly that way can be far off.", "Tunnelling between branches is in the conductivity, and is left out of the shares of the heat and of the medians.", "The heat capacity and the diffusivity too are the vibrations' alone.", "Wavevectors q are in the reciprocal axes of the conventional cell.", "The values leave out spin–orbit coupling.", "The remaining notes are on the crystal's structure and ground state.", "The gap in r²SCAN+U may be too narrow, but a U on Mo or W can also open a gap in a crystal that is really a metal.", "The magnetic orders were compared without spin–orbit coupling, which is strong on W, and can change which is lowest.", "r²SCAN+U can choose the wrong magnetic order, or give one to a crystal that really has none."], "structure": {"cell": {"a": 5.379, "c": 14.375}, "sites": [["Sc", "3a", 0, 0, 0], ["W", "3b", 0, 0, 0.5], ["F", "18f", 0.0039, 0.3947, 0.7483]], "relaxed_in": "r²SCAN+U (U = 3 eV on W)", "starting_structure": "a calculated one from the Alexandria database"}, "values": {"conductivity_W_per_m_K": 4.2, "conductivity_by_axis_W_per_m_K": {"a": 3.7, "b": 3.7, "c": 5.2}, "isotopically_pure_conductivity_W_per_m_K": 4.2, "conductivity_in_100_nm_grains_W_per_m_K": 3.5, "conductivity_by_axis_within_one_100_nm_grain_W_per_m_K": {"a": 3.2, "b": 3.2, "c": 4.2}, "frequency_below_which_heat_is_carried_in_100_nm_grains_cm-1": {"50%": 59, "90%": 180}, "percent_of_heat_by_the_lowest_three_branches_in_100_nm_grains": 80, "lattice_thermal_diffusivity_mm2_per_s": 1.8, "isochoric_heat_capacity_MJ_per_m3_K": 2.32, "heat_carriers": {"median_free_path_nm": 13, "median_speed_km_per_s": 2.8, "median_lifetime_ps": 4.2, "percent_of_heat_capacity_that_carries_half_the_heat": 2.7}, "frequency_below_which_heat_is_carried_cm-1": {"50%": 52, "90%": 161}, "percent_of_heat_by_frequency_cm-1": {"0 to 25": 19, "25 to 50": 28, "50 to 75": 26, "75 to 100": 9, "100 to 125": 2, "125 to 150": 3, "150 to 175": 3, "175 to 200": 1, "200 to 225": 1, "225 to 250": 2, "over 250": 5}, "percent_of_heat_by_branch": {"1": 36, "2": 32, "3": 14, "4": 1, "5": 1, "6": 3, "7 to 24": 12}, "modes_that_carry_the_most_heat": [{"branch": 2, "at": "q = (1/11, 0, 0)", "equivalent_wavevectors": 6, "frequency_cm-1": 15, "speed_km_per_s": 3.2, "lifetime_ps": 39, "percent_of_heat": 3.2}, {"branch": 2, "at": "q = (0, 1/11, 1/3)", "equivalent_wavevectors": 6, "frequency_cm-1": 18, "speed_km_per_s": 3.4, "lifetime_ps": 26, "percent_of_heat": 2.5}, {"branch": 1, "at": "q = (1/11, 0, 0)", "equivalent_wavevectors": 6, "frequency_cm-1": 10, "speed_km_per_s": 2.7, "lifetime_ps": 37, "percent_of_heat": 2.2}, {"branch": 3, "at": "q = (1/11, 0, 0)", "equivalent_wavevectors": 6, "frequency_cm-1": 22, "speed_km_per_s": 4.0, "lifetime_ps": 15, "percent_of_heat": 1.9}, {"branch": 1, "at": "q = (0, 1/11, 1/3)", "equivalent_wavevectors": 6, "frequency_cm-1": 16, "speed_km_per_s": 2.6, "lifetime_ps": 33, "percent_of_heat": 1.8}, {"branch": 2, "at": "q = (2/11, −1/11, 1/3)", "equivalent_wavevectors": 6, "frequency_cm-1": 31, "speed_km_per_s": 3.9, "lifetime_ps": 11, "percent_of_heat": 1.1}, {"branch": 2, "at": "q = (1/11, 0, 1/3)", "equivalent_wavevectors": 6, "frequency_cm-1": 31, "speed_km_per_s": 3.9, "lifetime_ps": 7.9, "percent_of_heat": 1.0}, {"branch": 2, "at": "q = (1/11, 1/11, 1/3)", "equivalent_wavevectors": 6, "frequency_cm-1": 25, "speed_km_per_s": 3.4, "lifetime_ps": 13, "percent_of_heat": 1.0}], "heat_capacity_weighted_anharmonic_linewidth_percent_of_frequency": 4.0, "cubic_forces_at_classical_thermal_displacements_percent_of_harmonic": 21, "four_phonon_percent_of_heat_carrying_phonons_scattering": 16, "tunnelling_percent_of_conductivity": 8}, "ground_state": {"method": "r²SCAN+U", "program": "dft", "energy_above_hull_meV_per_atom": 0, "magnetic_order": "antiferromagnetic"}, "notes_on_the_results": {"notes": ["The conductivity would be 19% higher without four-phonon scattering, and 2% lower in the relaxation-time approximation.", "Our own correction for the longest sound waves, which phono3py's mesh samples poorly, gives 7% of the conductivity.", "The grains' walls are taken to scatter every phonon. The conductivity in grains includes 0.36 W/(m K) of tunnelling, which was calculated again with the walls' scattering added to the modes' widths. The values by axis within one grain include tunnelling.", "Tunnelling isn't calculated again for the mean values without four-phonon scattering and with one isotope of each element, but is held at 0.35 W/(m K).", "By the fitted force constants, the lowest optical mode at Γ is 97 cm⁻¹, with 100% of its kinetic energy on F; and the lowest mode of the waves that double the cell, at q = (0, 1/2, 1), is 52 cm⁻¹, with 63% of its kinetic energy on W, 26% on F and 11% on Sc. A mode can be low because its atoms are heavy, so these shares needn't show which atom is held most loosely.", "A separate calculation of its harmonic spectrum, by frozen waves, found no imaginary mode at its own wavevectors."]}, "run_times": {"this_property": ["Drawing of randomly displaced supercells: 2 s on 4 vCPUs (AMD EPYC).", "r²SCAN+U single point, 88 runs (spin-polarised): from 11 s (48 atoms, 6 k-points) to 41 s (80 atoms, 2×2×2 k-mesh) on 16 vCPUs, summing to 35 min.", "PBEsol+U single point (16 atoms, 49 k-points, spin-polarised): 8 s on 4 vCPUs (AMD EPYC).", "PBEsol+U single point (16 atoms, 196 k-points, spin-polarised): 9 s on 16 vCPUs (AMD EPYC).", "PBEsol+U relaxation (16 atoms, 49 k-points, spin-polarised, 7 steps): 12 s on 16 vCPUs (AMD EPYC).", "PBEsol+U single point with band energies, 2 runs (16 atoms, 196 k-points, spin-polarised): 15 s (bands at 63 k-points) and 15 s (bands at 64 k-points) on 16 vCPUs (AMD EPYC).", "PBEsol+U DFPT permittivity and Born charges with their ground state (16 atoms, 32 k-points, further k-points of its own for the field's response, spin-polarised): 19 s on 16 vCPUs (AMD EPYC).", "phono3py and FourPhonon, phonon Boltzmann transport with three-phonon scattering and randomly sampled four-phonon processes, after a fit of force constants to given forces (8 atoms, 1,089 three-phonon q-points): 3.9 min on 16 vCPUs (AMD EPYC).", "Together these used 11 vCPU-hours."]}}